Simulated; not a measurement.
{"formula": "Sr3Ga2TaO9", "space_group": "P-3m1", "property": "electric field gradients and quadrupole couplings", "method": {"name": "r²SCAN", "program": "dft", "known_error": "In our tests on 74 crystals, none a known magnet or with a U, 83 quadrupole couplings lay typically 10% from the measured ones, but small ones can be far off, and in four salts with nearly degenerate d orbitals Fe's Mössbauer splittings were mostly 1.6 to 3 times too large."}, "notes": ["The gradients are for atoms at rest. Vzz is the tensor's principal value of largest size. A coupling is the size of eQVzz/h, for the isotope's tabulated quadrupole moment Q (Stone, IAEA, INDC(NDS)-0833, 2021). A site's number counts its element's sites in the structure's order.", "Spin–orbit coupling is left out, which can move the gradients at and beside Ta. In our tests it moved some heavy elements' by next to nothing, and Bi's in Bi₂Se₃ by over half.", "The gradients are those of the magnetic state, whose order, uneven filling of the orbitals or slight distortion can give a site a gradient or an asymmetry that the structure's symmetry forbids. Where it makes a site's atoms differ, the largest is given. An NQR line leaves out the hyperfine field of that order, which would split it.", "The remaining notes are on the crystal's structure and ground state.", "r²SCAN can give a metal moments that are too large, or that the real one lacks, and can choose the wrong order."], "caution": "Some of these results are doubtful; see the notes after them.", "structure": {"cell": {"a": 5.543, "c": 6.869}, "sites": [["Sr", "1a", 0, 0, 0], ["Sr", "2d", "1/3", "2/3", 0.3215], ["Ga", "2d", "1/3", "2/3", 0.8322], ["Ta", "1b", 0, 0, 0.5], ["O", "3e", 0.5, 0, 0], ["O", "6i", 0.1669, 0.8331, 0.6666]], "relaxed_in": "r²SCAN", "starting_structure": "a calculated one from the Alexandria database"}, "values": {"sites": {"Sr1": {"Vzz_1e21_V_per_m2": 1.51, "asymmetry": 0.0, "isotope": "87Sr", "quadrupole_coupling_size_MHz": 11.1, "highest_NQR_line_MHz": 1.85}, "Sr2": {"Vzz_1e21_V_per_m2": -0.22, "asymmetry": 0.0, "isotope": "87Sr", "quadrupole_coupling_size_MHz": 1.59, "highest_NQR_line_MHz": 0.265}, "Ga": {"Vzz_1e21_V_per_m2": -0.25, "asymmetry": 0.0, "Vzz_axis": "along c", "isotope": "69Ga", "quadrupole_coupling_size_MHz": 1.05, "highest_NQR_line_MHz": 0.523}, "Ta": {"Vzz_1e21_V_per_m2": -1.33, "asymmetry": 0.0, "isotope": "181Ta", "quadrupole_coupling_size_MHz": 102, "highest_NQR_line_MHz": 21.8}, "O1": {"Vzz_1e21_V_per_m2": 5.64, "asymmetry": 0.15, "isotope": "17O", "quadrupole_coupling_size_MHz": 3.49, "highest_NQR_line_MHz": 1.04}, "O2": {"Vzz_1e21_V_per_m2": 2.79, "asymmetry": 0.03, "isotope": "17O", "quadrupole_coupling_size_MHz": 1.72, "highest_NQR_line_MHz": 0.517}}}, "ground_state": {"method": "r²SCAN", "program": "dft", "energy_above_hull_meV_per_atom": 57, "magnetic_order": "antiferromagnetic", "kind_of_order_is_decided_in_this_method": false}, "notes_on_the_results": {"notes": ["By Löwdin's projections, Ga's p orbital along the axis of Vzz holds 0.45 electrons, and the two across it 0.45 each on average. These counts move charge from anions to cations, so they compare only between sites with like neighbours, and to about 0.03 electron. In our tests an imbalance of under 0.2 electron followed the gradient poorly.", "At Sr1, Sr2, Ta, O1 and O2, a coarser mesh of k-points may change the gradient by up to a quarter, or by 0.04 × 10²¹ V/m² where it is small.", "The remaining notes are on the crystal's structure and ground state.", "The magnetic order is undecided, since the lowest states are too close to rank with confidence.", "The ground state's Fermi level lies about 0.2 eV below a gap of about 4.4 eV, with 2 holes between them for every 30 atoms. The crystal's carriers and moments are those of holes in its anions' p bands. A functional without exact exchange spreads such holes too far, and so can a hybrid on the same symmetric structure. A real crystal would probably trap them, on single anions or in bonds between two, and not be a magnetic metal."]}, "run_times": {"this_property": ["r²SCAN single point with electric field gradients, 2 runs (30 atoms, spin-polarised): 19 s (144 k-points) and 24 s (400 k-points) on 16 vCPUs (AMD EPYC).", "r²SCAN single point (30 atoms, 243 k-points, spin-polarised): 29 s on 16 vCPUs (AMD EPYC).", "Together these used 19 vCPU-minutes."]}}